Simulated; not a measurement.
{"property": "binding energies and charge levels of a defect pair", "host": "diamond", "formula": "C", "space_group": "Fd-3m", "defect": "Al on a site of C next to Be on a site of C", "symbol": "Al_C–Be_C", "method": "The defects' values and the gaps are calculated by DFT, and not measured. The main ones are the hybrid HSE06's, with r²SCAN's beside them where those were obtained. The program is the DFT code, a plane-wave PAW code, at 420 eV, with one mean-value k-point in each supercell. In every functional the cell is held at r²SCAN's lattice, and the host's sites and the distances between them are r²SCAN's. At each charge r²SCAN relaxed many starts in the small cell (sites, bonds made or broken, spins and random moves), and the best of those in the main cell. HSE06 then relaxed the best few at the charges that might be stable, with further starts where a carrier might settle on one atom. In the main cell the lowest states' energies add r²SCAN's change from that k-point to a 2×2×2 mesh. Charged cells have Kumagai and Oba's correction (Phys. Rev. B 89, 195205), by our own code, with the static permittivity. Band edges are the perfect crystal's in the same functional, a hybrid's from a coarse mesh plus r²SCAN's change to a fine one, and they aren't shifted to the measured gap. As a check of the size, r²SCAN's lowest structures were relaxed again in the large cell. There is no spin–orbit coupling, dispersion term or vibrational energy. Each run's spin is collinear and fixed. Open shells with no net spin were tried only on dangling bonds in a covalent crystal, or where some moments had turned over by themselves. Holes on separate anions were mostly tried only with parallel spins, so their net spin is undecided.", "known_error": "Against 60 measured levels of pairs, most of them in Si and none a deep one in an oxide, this method's HSE06 missed by 0.09 eV on average and by at most 0.42, so close levels or spins may be in the wrong order, and 14 of the 60 came out metastable or at or beyond a band's edge. Against 18 measured binding energies HSE06 missed by 0.21 eV on average and by at most 0.74, nearly always binding too strongly. Other functionals' values weren't checked against measurements. Levels in wide-gap oxides and nitrides are probably less sure, since they move with the share of exact exchange. The large cell moved about 95% of r²SCAN's levels and bindings by 0.09 eV or less, though it tends to move a layered host's further. Searching 61 defects again, with three times the random moves, found a lower state in HSE06 for 5 of them, by 0.2 to 0.5 eV, and at 7 of 183 stable charges.", "definitions": "The two parts are nearest neighbours of their kinds of site, and an interstitial lies beside its partner or on an atom beside it. A binding energy is the separate parts' energy less the pair's, so it's positive where they attract. At a fixed charge the parts share it in the cheapest way that their counted states allow, which may leave a hole (h⁺) or an electron (e⁻) to the crystal. At a given Fermi level each has its own stable charge, and electrons come and go at that level. A neutral defect is the lowest of its neutral state and its charged ones with their carriers given to the crystal, at the band's edge or self-trapped. Each charge has the lowest sites, shape and spin that were found for it, so a level may join states on unlike sites. Levels are thermodynamic. Stable charges, structures and unlabelled values are HSE06's. A level at or just beyond an edge is of a localised state, and may lie inside the real gap, above all where HSE06's is too narrow. Another functional's values are for the same charges, from its own valence band, and may lie outside its own gap. They're left out where no such state was obtained in it, or its lowest isn't counted. A state isn't counted if a carrier has over 30% of its weight spread on the far half of the atoms, so shallow, hydrogen-like levels are missing, and such a donor or acceptor shows as charged across the gap. Nor is one in which the host breaks down at an extreme charge, by joining its anions with more holes than the parts bring or by further atoms leaving their sites, though most that have a milder charge's shape do count, as do most pairs with v_O at +2. Such states weren't searched in full. A state's energy is its cell's less the perfect cell's, with its electrons exchanged at the valence band's top and no reservoir for its atoms. Its nearest atoms are in Å from its middle. An atom's moment is the spin in its share of the cell, which can be a neighbour's dangling bond's. A small v is a vacancy.", "notes_with_values_in_HSE06_unless_they_name_another_method": ["Some of these results are doubtful; see the notes after them."], "band_gap_eV": {"HSE06": 5.3, "r2SCAN": 4.36}, "binding_energies": {"at_fixed_charge": [{"reaction": "Al_C(0) + Be_C(+1) → Al_C–Be_C(+1)", "binding_eV": {"HSE06": 5.53, "r2SCAN": 4.99, "r2SCAN_in_the_large_cell": 4.89}}, {"reaction": "Al_C(0) + Be_C(0) → Al_C–Be_C(0)", "binding_eV": {"HSE06": 5.07, "r2SCAN": 4.66, "r2SCAN_in_the_large_cell": 4.63}}, {"reaction": "Al_C(-1) + Be_C(0) → Al_C–Be_C(-1)", "binding_eV": {"HSE06": 4.69, "r2SCAN": 4.31, "r2SCAN_in_the_large_cell": 4.29}}], "by_fermi_level_in_HSE06": [{"fermi_level": "the valence band's top", "reaction": "Al_C(+1) + Be_C(+1) + e⁻ → Al_C–Be_C(+1)", "binding_eV": {"HSE06": 5.45}}, {"fermi_level": "mid-gap", "reaction": "Al_C(-1) + Be_C(-2) → Al_C–Be_C(-1) + 2 e⁻", "binding_eV": {"HSE06": 2.69}}, {"fermi_level": "the conduction band's bottom", "reaction": "Al_C(-1) + Be_C(-2) → Al_C–Be_C(-1) + 2 e⁻", "binding_eV": {"HSE06": -2.61}}], "between_neutral_defects_in_HSE06": {"binding_eV": {"HSE06": 5.07}, "with_their_carriers_in_the_crystal": []}}, "stable_charges_in_HSE06": [1, 0, -1], "charge_transition_levels": [{"transition": "(+1/0)", "above_valence_band_eV": {"HSE06": 0.56, "r2SCAN": 0.19, "r2SCAN_in_the_large_cell": 0.21}, "below_conduction_band_in_HSE06_eV": 4.75}, {"transition": "(0/-1)", "above_valence_band_eV": {"HSE06": 1.25, "r2SCAN": 0.92, "r2SCAN_in_the_large_cell": 0.93}, "below_conduction_band_in_HSE06_eV": 4.05}], "parts_alone": {"Al_C": {"stable_charges_in_HSE06": [1, 0, -1], "charge_transition_levels": [{"transition": "(+1/0)", "above_valence_band_eV": {"HSE06": 0.09, "r2SCAN": -0.12, "r2SCAN_in_the_large_cell": -0.05}, "below_conduction_band_in_HSE06_eV": 5.22}, {"transition": "(0/-1)", "above_valence_band_eV": {"HSE06": 0.88, "r2SCAN": 0.57, "r2SCAN_in_the_large_cell": 0.6}, "below_conduction_band_in_HSE06_eV": 4.43}]}, "Be_C": {"stable_charges_in_HSE06": [1, 0, -1, -2], "charge_transition_levels": [{"transition": "(+1/0)", "above_valence_band_eV": {"HSE06": 0.09, "r2SCAN": -0.14, "r2SCAN_in_the_large_cell": -0.05}, "below_conduction_band_in_HSE06_eV": 5.21}, {"transition": "(0/-1)", "above_valence_band_eV": {"HSE06": 1.07, "r2SCAN": 0.73, "r2SCAN_in_the_large_cell": 0.73}, "below_conduction_band_in_HSE06_eV": 4.23}, {"transition": "(-1/-2)", "above_valence_band_eV": {"HSE06": 2.24, "r2SCAN": 1.82, "r2SCAN_in_the_large_cell": 1.84}, "below_conduction_band_in_HSE06_eV": 3.07}]}}, "states": [{"method": "HSE06, with r²SCAN's change to the finer mesh in its energy", "charge": 1, "stable_for_fermi_levels_eV": [0.0, 0.56], "net_spin_μB": 2, "structure": "One Be lies 0.99 Å from a 4-fold site of C, with 9 C at 1.66 to 2.16 Å and 1 Al at 1.93 Å. One Al lies 0.60 Å from a 4-fold site of C, with 1 Be at 1.93 Å and 6 C at 1.97 to 2.13 Å. Those two atoms are 1.93 Å apart. Its largest moments, in μB, are 0.38 on C, 0.35 on C, 0.35 on C and 0.11 on Al.", "energy_eV": {"HSE06": -120.624}, "of_which_Kumagai_Oba_correction_eV": 0.309, "nearest_atoms": ["Be -0.56 0.56 -0.56", "Al 0.56 -0.56 0.56", "C -0.91 -1.03 -0.91", "C 1.03 0.91 -0.91", "C -0.91 0.91 1.02", "C -1.79 -0.05 -1.79", "C 0.05 1.79 -1.79", "C -1.79 1.79 0.05", "C 1.88 0.09 1.87", "C -0.09 -1.88 1.87", "C 1.88 -1.88 -0.09"], "next_state_found": {"method": "HSE06", "higher_by_eV": {"HSE06": 0.33}, "net_spin_μB": 0, "structure": "One Al lies 0.56 Å from a 4-fold site of C, with 6 C at 1.87 to 2.20 Å and 1 Be at 1.95 Å. One Be lies 0.96 Å from a 4-fold site of C, with 6 C at 1.63 to 1.86 Å and 1 Al at 1.95 Å. Those two atoms are 1.95 Å apart."}}, {"method": "HSE06, with r²SCAN's change to the finer mesh in its energy", "charge": 0, "stable_for_fermi_levels_eV": [0.56, 1.25], "net_spin_μB": 1, "structure": "One Be lies 0.91 Å from a 4-fold site of C, with 6 C at 1.63 to 1.89 Å and 1 Al at 1.94 Å. One Al lies 0.51 Å from a 4-fold site of C, with 6 C at 1.87 to 2.22 Å and 1 Be at 1.94 Å. Those two atoms are 1.94 Å apart. Its largest moments, in μB, are 0.36 on C and 0.16 on C.", "energy_eV": {"HSE06": -120.066}, "of_which_Kumagai_Oba_correction_eV": 0, "nearest_atoms": ["Be -0.58 0.56 -0.54", "Al 0.58 -0.56 0.54", "C -0.97 0.96 0.99", "C -0.97 -0.98 -0.95", "C 0.96 0.96 -0.95", "C 1.78 -1.82 -0.14", "C -1.85 1.84 0.01", "C -1.85 0.00 -1.83", "C -0.02 1.83 -1.82", "C 1.78 0.14 1.85", "C -0.16 -1.82 1.86"]}, {"method": "HSE06, with r²SCAN's change to the finer mesh in its energy", "charge": -1, "stable_for_fermi_levels_eV": [1.25, 5.3], "net_spin_μB": 0, "structure": "One Al lies 0.41 Å from a 4-fold site of C, with 6 C at 1.86 to 2.26 Å and 1 Be at 1.96 Å. One Be lies 0.83 Å from a 4-fold site of C, with 6 C at 1.62 to 1.93 Å and 1 Al at 1.96 Å. Those two atoms are 1.96 Å apart.", "energy_eV": {"HSE06": -118.813}, "of_which_Kumagai_Oba_correction_eV": 0.269, "nearest_atoms": ["Al -0.57 -0.57 -0.57", "Be 0.57 0.57 0.57", "C 1.01 1.01 -0.93", "C 1.01 -0.93 1.01", "C -0.93 1.01 1.01", "C -1.76 -1.76 0.21", "C -1.76 0.21 -1.76", "C 0.21 -1.76 -1.76", "C 1.88 1.88 0.05", "C 1.88 0.05 1.88", "C 0.05 1.88 1.88"]}, {"method": "HSE06, with r²SCAN's change to the finer mesh in its energy", "charge": -2, "stable_for_fermi_levels_eV": null, "net_spin_μB": 1, "structure": "One Al lies 0.42 Å from a 4-fold site of C, with 6 C at 1.87 to 2.27 Å and 1 Be at 1.99 Å. One Be lies 0.88 Å from a 4-fold site of C, with 6 C at 1.57 to 2.02 Å and 1 Al at 1.99 Å. Those two atoms are 1.99 Å apart. Of the host's other atoms, these have drawn apart: C–C from 1.54 to 2.10 Å. Its largest moments, in μB, are 0.42 on C and 0.23 on C.", "energy_eV": {"HSE06": -112.795}, "of_which_Kumagai_Oba_correction_eV": 1.135}, {"method": "HSE06, with r²SCAN's change to the finer mesh in its energy", "charge": -3, "stable_for_fermi_levels_eV": null, "net_spin_μB": 0, "structure": "One Al lies 0.43 Å from a 4-fold site of C, with 6 C at 1.88 to 2.28 Å and 1 Be at 2.03 Å. One Be lies 0.95 Å from a 4-fold site of C, with 6 C at 1.54 to 2.06 Å and 1 Al at 2.03 Å. Those two atoms are 2.03 Å apart. Of the host's other atoms, these have drawn apart: C–C from 1.54 to 2.30 Å.", "energy_eV": {"HSE06": -106.779}, "of_which_Kumagai_Oba_correction_eV": 2.593}], "search": {"charges_tried": [-5, -4, -3, -2, -1, 0, 1, 2, 3], "r2SCAN_relaxations_in_the_small_cell": 321, "r2SCAN_relaxations_in_the_main_cell": 23, "HSE06_relaxations": 10}, "host_crystal": {"lattice": "relaxed in r²SCAN", "primitive_cell_Å": ["0.0000 1.7800 -1.7800", "-1.7800 -1.7800 0.0000", "0.0000 1.7800 1.7800"], "atoms_Å": ["C -1.3350 0.4450 -1.3350", "C -0.4450 1.3350 1.3350"], "static_permittivity_in_r2SCAN_xx_yy_zz": [5.8, 5.8, 5.8], "supercells": {"small": {"atoms": 96, "nearest_image_Å": 8.7}, "main": {"atoms": 216, "nearest_image_Å": 10.7, "matrix": [[-3, 0, 3], [-3, 0, -3], [-3, -6, -3]], "k_point": [0.23, -0.23, -0.25]}, "large": {"atoms": 512, "nearest_image_Å": 14.2}}}, "notes_on_the_results": {"notes_with_values_in_HSE06_unless_they_name_another_method": ["Be_C(0) has another spin within 0.1 eV, so its spin is undecided."]}, "run_times": ["search of many r²SCAN relaxations, four at a time, in the small cell, 13 runs (96 atoms): 238 to 903 s each on 16 vCPUs (AMD EPYC, Intel Xeon).", "r²SCAN relaxation, in the main cell, 27 runs: 29 to 226 s each on 8 vCPUs (AMD EPYC, Intel Xeon).", "HSE06 band edges, in the primitive cell (2 atoms): 8 s on 32 vCPUs (AMD EPYC).", "r²SCAN band edges, in the primitive cell, 2 runs (2 atoms): 6 to 27 s each on 32 vCPUs (AMD EPYC).", "HSE06 relaxation, in the main cell, 11 runs: 4 to 13 s each on one H100.", "r²SCAN single point, in the main cell on 2×2×2 k-points, 19 runs: 36 to 104 s each on 16 vCPUs (AMD EPYC, Intel Xeon).", "r²SCAN single point, in the main cell, 6 runs: 23 to 57 s each on 8 vCPUs (AMD EPYC).", "r²SCAN relaxation, in the large cell: 44 s on 32 vCPUs (AMD EPYC).", "r²SCAN relaxation, in the large cell, 4 runs: 6 to 9 s each on one H100."]}